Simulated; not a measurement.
{"formula": "LiGeF3", "space_group": "R-3", "property": "refractive index and optical absorption", "method": {"name": "r²SCAN+rVV10 by independent particles, moved to HSE06's gap, without excitons, local fields, phonons or spin–orbit coupling", "program": "dft", "known_error": "In our tests on 54 crystals with direct gaps over 1.2 eV, it missed the refractive index measured below the gap by 3% on average, while Abbe numbers were about a quarter too high, and absorption near the edge was often only half the measured."}, "notes": ["Local fields would lower the index and the absorption most for light polarised perpendicular to its layers. In our tests on four layered semiconductors, that index less the one within the layers was 0.2 to 0.6 too high, so a large birefringence may be half the real one, and a small one many times too small or of the wrong sign.", "The onsets rest on HSE06's gap, which is too narrow in such halides, and leave out excitons, which lower a real edge and so take back part of that error. In our tests on five, that gap lay from 1.5 eV under the measured edge of absorption to 0.3 above it.", "Coordinates of k are in the reciprocal axes of the conventional cell.", "The remaining notes are on the crystal's structure and ground state.", "The gap of a halide in r²SCAN+rVV10 is typically 25 to 35% too narrow, by our tests."], "values": {"refractive_index_at_long_wavelengths": 1.61, "electronic_permittivity": 2.58, "refractive_index_at_589_nm": 1.64, "refractive_index_at_589_nm_by_polarisation": {"across c": 1.66, "along c": 1.58}, "birefringence_at_long_wavelengths": 0.069, "birefringence_at_589_nm": 0.083, "abbe_number": 29, "onset_of_direct_absorption_at_1_per_μm_eV": 5.53, "onset_above_band_gap_eV": 1.03, "onset_of_direct_absorption_at_10_per_μm_eV": 5.55, "direct_absorption_at_589_nm_per_μm": 0, "efficiency_of_an_ideal_solar_cell_0.5_μm_thick_by_direct_absorption_percent": 0.0}, "structure": {"cell": {"a": 4.804, "c": 20.384}, "sites": [["Li", "6c", 0, 0, 0.167], ["Ge", "6c", 0, 0, 0.3934], ["F", "18f", 0.0014, 0.3213, 0.5557]], "relaxed_in": "r²SCAN+rVV10", "starting_structure": "a calculated one from the Alexandria database"}, "ground_state": {"method": "r²SCAN+rVV10", "program": "dft", "energy_above_hull_meV_per_atom": 66, "magnetic_order": "none"}, "notes_on_the_results": {"notes": ["Every transition is moved up by 0.84 eV, which makes the least direct gap 5.53 eV, as in HSE06. The band gap in HSE06 is 4.50 eV, and without phonons nothing is absorbed between the two.", "The transition across r²SCAN+rVV10's least direct gap, at a point near k = (0.28, 0.26, 0.68), is allowed: its Kane energy 2|p|²/m is 1.43 eV, as a mean over polarisations (2.1 across c and 0.12 along c).", "The polarisations' onsets lie close together: their spread, from where one reaches 1 per μm to where all do, is 0.03 eV.", "Up to 13 eV, the mean ε₂, smoothed by 0.1 eV, has 6 peaks, of which the lowest in energy and the most prominent are 5.0 at 6.4 eV, 4.1 at 7.5 eV, 1.7 at 10.2 eV and 1.6 at 11.5 eV."]}, "run_times": {"this_property": ["HSE06 single point with band energies (10 atoms, 49 k-points, bands at 3 k-points): 13 s on 16 vCPUs (Intel Xeon).", "r²SCAN+rVV10 single point with independent-particle optics (10 atoms, 196 k-points, 68 bands, k·p interpolation between the k-points): 23 s on 4 vCPUs (AMD EPYC).", "r²SCAN+rVV10 single point with independent-particle optics (10 atoms, 196 k-points, 1 k-point for the optics, 20 empty bands): 18 s on 4 vCPUs (Intel Xeon).", "Together these used 6.2 vCPU-minutes."]}}